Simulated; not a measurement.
{"formula": "BaLa2PdO5", "space_group": "P4/mbm", "property": "Seebeck coefficient against doping and temperature", "of": {"carriers": "holes"}, "method": {"name": "Boltzmann equation at a constant relaxation time, on r²SCAN's bands with spin–orbit coupling", "program": "The DFT code and BoltzTraP2 26.3.1"}, "notes": ["BoltzTraP2 interpolated the bands from 64 k-points that symmetry leaves distinct, and misses further points near the edges by about 1 meV.", "Each mass is that of one parabolic band with as many holes and the same conductivity or Seebeck coefficient.", "The values without an axis are for grains of all orientations side by side.", "While one sign of carrier conducts, the coefficient depends on how the relaxation time changes with energy, and not on its length. The second set of values has scattering in proportion to the density of states, which in doped crystals missed measurements by more, nearly always falling short, and sometimes had the wrong sign.", "Doping only moves the Fermi level in the static crystal's bands, which is crude at 10²¹ per cm³. Phonon drag and polarons are left out, and whether the crystal can be so doped or so heated isn't calculated.", "The remaining notes are on the crystal's structure and ground state.", "In our tests on compounds of Rh, Ir, Pd, Pt or Au with oxygen or a halogen, the gap in r²SCAN was typically 30 to 50% narrower than HSE06's, which may itself be too wide."], "caution": "Some of these results are doubtful; see the notes after them.", "values": {"net_doping_per_cm3": [1e+18, 1e+19, 1e+20, 1e+21], "seebeck_coefficient_microvolt_per_K": {"300 K": [741, 542, 345, 153], "600 K": [818, 620, 422, 227], "900 K": [858, 660, 461, 264]}, "seebeck_coefficient_with_scattering_by_density_of_states_microvolt_per_K": {"300 K": [687, 488, 292, 104], "600 K": [772, 574, 376, 182], "900 K": [823, 624, 426, 231]}, "seebeck_coefficient_by_axis_microvolt_per_K": {"a": {"300 K": [740, 542, 344, 155], "600 K": [837, 639, 441, 249], "900 K": [884, 685, 487, 291]}, "c": {"300 K": [741, 543, 345, 152], "600 K": [810, 611, 413, 217], "900 K": [844, 646, 447, 249]}}, "conductivity_over_relaxation_time_1e18_per_ohm_m_s": {"300 K": [0.0063, 0.063, 0.62, 5.5], "600 K": [0.004, 0.04, 0.4, 3.7], "900 K": [0.0029, 0.029, 0.29, 2.8]}, "conductivity_over_relaxation_time_by_axis_1e18_per_ohm_m_s": {"a": {"300 K": [0.0028, 0.028, 0.27, 2.4], "600 K": [0.0019, 0.019, 0.19, 1.8], "900 K": [0.0015, 0.015, 0.15, 1.5]}, "c": {"300 K": [0.013, 0.13, 1.3, 12], "600 K": [0.0082, 0.082, 0.82, 7.5], "900 K": [0.0057, 0.057, 0.57, 5.3]}}, "fermi_level_below_the_valence_band_top_eV": {"300 K": [-0.16, -0.1, -0.04, 0.03], "600 K": [-0.39, -0.27, -0.15, -0.02], "900 K": [-0.63, -0.46, -0.28, -0.09]}, "conductivity_mass_in_electron_masses": {"300 K": [4.5, 4.5, 4.5, 5.1], "600 K": [7.1, 7.1, 7.1, 7.7], "900 K": [9.6, 9.6, 9.7, 10]}, "seebeck_mass_in_electron_masses": {"300 K": [6.8, 6.8, 6.7, 6.3], "600 K": [6.2, 6.2, 6.2, 6.0], "900 K": [5.6, 5.6, 5.6, 5.5]}, "highest_power_factor_over_relaxation_time_1e10_W_per_m_K2_s": {"300 K": 13, "600 K": 19, "900 K": 19}, "doping_at_that_power_factor_per_cm3": {"300 K": 7e+20, "600 K": 1e+21, "900 K": 1e+21}, "seebeck_coefficient_at_that_power_factor_microvolt_per_K": {"300 K": 177, "600 K": 227, "900 K": 264}, "gap_of_these_bands_eV": 2.77}, "structure": {"cell": {"a": 6.886, "c": 5.939}, "sites": [["Ba", "2a", 0, 0, 0], ["La", "4h", 0.1747, 0.6747, 0.5], ["Pd", "2d", 0, 0.5, 0], ["O", "2b", 0, 0, 0.5], ["O", "8k", 0.3581, 0.8581, 0.2448]], "relaxed_in": "r²SCAN", "starting_structure": "a calculated one from the Open Quantum Materials Database"}, "ground_state": {"method": "r²SCAN", "program": "dft", "energy_above_hull_meV_per_atom": 0, "magnetic_order": "none"}, "notes_on_the_results": {"notes": ["The bands have a gap of 2.77 eV, against a gap of 2.80 eV without spin–orbit coupling. r²SCAN puts empty f bands too low and filled ones too high, so these results would be unreliable if the narrow f bands of La lay near a band edge, which this calculation doesn't tell.", "Within 0.3 eV of their top, the valence bands have maxima at Z (one valley), at A (one valley, 0.03 eV lower), at Z (one valley, 0.06 eV lower), at M (one valley, shared by 2 bands, 0.10 eV lower) and further off at other points. Valleys with a barrier of under 15 meV between them count as one.", "The highest power factor is sought among the dopings of 10¹⁷ to 10²¹ per cm³ that give the coefficient the carriers' own sign, and leave the Fermi level within 0.5 eV of the gap. At 600 and 900 K it is still rising at one of those limits."], "on_the_method": {"known_error": "In our only tests with gaps over 1 eV in r²SCAN, on three oxides and TiCoSb, whose gaps reach 2.2 eV, it fell short of all 14 measured coefficients, typically by a third."}}, "run_times": {"this_property": ["r²SCAN+SOC single point with band energies, 2 runs (18 atoms, 36 k-points): 32 s (bands at 24 k-points) and 40 s (bands at 76 k-points) on 16 vCPUs (AMD EPYC).", "BoltzTraP2, band interpolation and Boltzmann transport (18 atoms, 14 bands, 64 irreducible k-points): 3 s on 4 vCPUs (AMD EPYC).", "BoltzTraP2, band interpolation and search for valleys (18 atoms, 14 bands, 64 irreducible k-points): 3 s on 4 vCPUs (AMD EPYC).", "Together these used 20 vCPU-minutes."]}}